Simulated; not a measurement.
{"formula": "Cu2O", "space_group": "Pn-3m", "property": "point defect", "of": {"defect": "Cu vacancy"}, "method": {"name": "r²SCAN supercell at one k-point, searched from several starting structures in PBEsol, corrected for its size, and set against HSE06's band edges, with the energies of the states that are stable or nearly so from a larger supercell of 120 atoms", "program": "VASP 6.6.1, with our DFT code for the band edges and the permittivity, and pydefect 0.10.1 for the correction", "known_error": "This sort of defect wasn't checked systematically, but donors' levels deeper than 0.1 eV were 0.4 eV from measured ones on average, and anion vacancies' 0.6 eV; formation energies were 0.5 eV off for Schottky and Frenkel pairs, nearly all in halides, and a like calculation of neutral oxygen vacancies was 0.8 eV off; those tests had no larger supercell."}, "notes": ["Charges from +1 to −1 were calculated, in a supercell of 54 atoms whose images lie 9.5 Å apart. There, at one mean-value k-point, away from Γ, VASP relaxed seven defect structures with PBEsol, and then, with r²SCAN, the best at each charge that the defect held. A relaxation stops, often at its first step in the second functional, once it is predicted to gain under 4 meV more in the first or 8 meV in the second, and that gain is counted. One that runs out of steps may have up to 50 meV left. The size correction (after Kumagai and Oba) uses a static permittivity of 9.2.", "The remaining notes are on the crystal's structure and ground state.", "r²SCAN binds monovalent Cu in oxides too weakly against divalent Cu and the metal, by about 0.1 eV for each Cu atom in our test against measurement. So it makes Cu₂O unstable against CuO and Cu, though the real one is stable.", "r²SCAN puts Cu's and Ag's filled d levels too high, so such a compound's gap is typically 0.8 to 1.5 eV too narrow, and can close."], "values": {"host_band_gap_eV": 2.03, "stable_charges": [0, -1], "transition_levels": [{"charges": "0/-1", "above_valence_band_eV": 0.2, "below_conduction_band_eV": 1.83, "kind": "shallow acceptor"}], "formation_energy_with_fermi_level_at_valence_band_top_eV": {"0": 1.34, "-1": 1.54}, "formation_energy_with_fermi_level_in_mid_gap_eV": 0.52, "growth_for_these_energies": {"favours_the_defect": "most", "chemical_potentials_from_elements_at_0_K_eV": {"Cu": 0.0}, "in_equilibrium_with": ["the phases into which the crystal would decompose, in its place", "solid CuO from the Materials Project"]}}, "structure": {"origin_choice": 2, "cell": {"a": 4.246}, "sites": [["Cu", "4b", 0, 0, 0], ["O", "2a", 0.25, 0.25, 0.25]], "relaxed_in": "r²SCAN", "starting_structure": "a measured one from the Crystallography Open Database"}, "ground_state": {"method": "r²SCAN", "program": "our DFT code", "energy_above_hull_meV_per_atom": 27, "magnetic_order": "none"}, "notes_on_the_results": {"notes": ["Aligned by the mean electrostatic potential, HSE06's valence-band top lies 0.85 eV below r²SCAN's, and its conduction-band bottom 0.39 eV above r²SCAN's, whose gap is 0.79 eV with the supercell's settings. Unless it is said below, a deep level stays put while those edges move, so its depth changes by that edge's shift.", "With r²SCAN, VASP also relaxed the states that are stable or nearly so in a larger supercell, of 120 atoms whose images lie 12.7 Å apart, and corrected them likewise. That changed their energies by +0.03 eV at −1. The results include those changes, while the structures and any other state's energy are the first cell's. Counting from the valence-band top, the first cell alone gave (0/−1) shallow, about 0.2 eV from the valence-band top by a hydrogen-like model.", "The level (0/−1) is shallow: no deeper state of its hole was found by a search that began in PBEsol, and a hydrogen-like model with a calculated band mass of 1.2 free-electron masses binds it by roughly 0.2 eV.", "At a charge of −1, its 2 nearest O (at first 1.84 Å away) move about 0.2 Å inwards.", "These energies put the crystal 27 meV per atom above its competing phases of other formulas, which is within the functional's error, so it is taken as level with them, which narrows the chemical potentials' range or fixes them.", "O₂ is taken as no richer than at 1000 K and 1 bar, and all else is at 0 K. With the Fermi level less than 0.49 eV below the conduction-band bottom its energy is below zero, so it would form until it had pushed the Fermi level back."]}, "run_times": {"this_property": ["Our DFT code, r²SCAN single point (6 atoms, 108 k-points): 4 s on 4 vCPUs (AMD EPYC).", "Our DFT code, HSE06 single point (6 atoms, 256 k-points): 11 s on 16 vCPUs (AMD EPYC).", "Our DFT code, r²SCAN single point with band energies (6 atoms, 256 k-points, bands at 4 k-points): 6 s on 4 vCPUs (AMD EPYC).", "Our DFT code, r²SCAN DFPT Γ-point phonons, permittivity and Born charges with their ground state (6 atoms, 500 k-points, 500-point k-mesh for the density and further k-points of its own for the field's response): 13 s on 16 vCPUs (AMD EPYC).", "pydefect, finite-size charge corrections, 7 runs: 2 s each on 4 vCPUs, summing to 14 s.", "Its runs, timed or not, include those on the perfect crystal, and any on an element, but not those behind its hull of competing phases."]}}